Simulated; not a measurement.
{"series": "one dangling bond's passivants (at H176, a dangling bond on N, backed by three Ga) in a stack of SiO₂ on the polar faces of GaN, by the passivant", "what_changes": "the passivant", "about": "These values are gathered from the members' own records, and the series may have further members that aren't given here. A pair of members is compared in the methods that have both. The methods disagree on it if two put it in opposite orders, each by more than any stated margin, and it's otherwise too close to tell if one is within that margin. Signs are counted likewise. A percentage is null where the mean size is within the margin. Agreement between methods doesn't show that they're right.", "quantities": [{"quantity": "the binding energy against the free atoms or radicals, in eV, with the Fermi level at mid-gap in GaN", "methods_and_checks": ["Plane-wave PAW DFT, with waves that fade out about a cutoff of 510 eV and end at 561, the one k-point (¼, ¼, ¼) and 0.01 eV of Gaussian smearing. The meta-GGA r²SCAN and the screened hybrid HSE06 each relaxed all the atoms, at a fixed lattice. The learned potential PET-MAD proposed the forms. Each defect is in its lowest held charge, and a group such as OH is whole unless a note says otherwise. A layer's band edges are calculated apart, in the same functional on a k-mesh, and lined up by the potential at its inner atoms. They are the bulk material's, and lack a thin layer's confinement, though a monolayer's are those of the lone sheet. A crystal's have r²SCAN's shift from spin–orbit coupling, which nothing else has, and a glass's lie in the tails of its bands. Against 10 measured activation energies of H₂'s reaction with dangling bonds and of the H's loss, with zero-point terms, HSE06 was 0.35 eV off on average (16% of their size). That missed our marks, but beat predicting no change between like cases. The others' mean misses were: HISS 0.36 eV (17%), r²SCAN 0.39 eV (18%). At the Si and Ge of a channel, its barriers counted from H₂ in the gas were on average 0.33 eV too low (21%), and its energies to free an H atom 0.48 eV too high (18%). Some of the measured barriers count from H₂ dissolved in the oxide, which could move that first error by 0.1 eV (6%) either way. Those are all in Si, SiGe, SiC or SiO₂, and no other material's, passivant's or step's energy was checked. r²SCAN's anharmonic X–H stretches were on average 2.6% from 12 measured ones, some of them on free surfaces. That failed our check, as it did no better between like cases than predicting no change. Against 10 measured levels of dangling bonds at Si and SiC under SiO₂, HSE06 was 0.58 eV off on average (28% of the gap). That failed our check, as it did no better between like cases than predicting no change. On Si its +1/0 levels were on average 0.31 eV too low (28%), and its 0/−1 levels 0.13 eV too high (12%). On SiC those of a C adatom over a second-layer C, which may not be the measured centre, were 2.01 eV too high (62%). On the hollow site, which was tried afterwards, its +1/0 level was 0.43 eV too low (13%), and its 0/−1 level 0.92 eV too high (28%). Against 46 measured levels of main-group defects in bulk crystals, placed in the middle of such stacks' channels, HSE06 gave a value for 43, and was 0.13 eV off on average (7% of the gap). That missed our marks, but beat predicting no change between like cases. Against 24 measured levels of transition metals placed likewise, HSE06 was 0.18 eV off on average (13% of the gap). That passed our check. Against 9 measured levels in insulators, which are less surely assigned, HSE06 gave a value for 7, and was 0.54 eV off on average (8% of the insulator's calculated gap), mostly too low. That missed our marks, but beat predicting no change between like cases. Against 36 measured valence offsets at insulators, HSE06 was 0.73 eV off on average (36% of their size), mostly too low. That missed our marks, but beat predicting no change between like cases. HSE06's isotropic hyperfine couplings were a median of 22% from 9 measured ones. That missed our marks, but beat predicting no change between like cases. For SiO₂ on the polar faces of GaN, the HSE06 barrier for holes from GaN into amorphous SiO₂, at its (0001) face, is 1.16 eV (53%) under the median of 4 laboratories' measurements, which span 1.4 eV. For SiO₂ on the polar faces of GaN, the HSE06 barrier for holes from GaN into amorphous SiO₂, at its (000-1) face, is 1.60 eV (60%) under the median of 2 laboratories' measurements, which span 1.1 eV. For SiO₂ on the polar faces of GaN, the HSE06 barrier for electrons from GaN into amorphous SiO₂, at its (0001) face, is 0.31 eV (11%) over one laboratory's measurement. For SiO₂ on the polar faces of GaN, the HSE06 barrier for electrons from GaN into amorphous SiO₂, at its (000-1) face, is 1.10 eV (52%) over one laboratory's measurement."], "members": [{"member": "F", "note": "At mid-gap HSE06 has the charge 0 when bare, and −1 with the passivant. The stack was built round an H atom at this site, so a larger passivant may have less room than one that was there as the insulator grew. In HSE06's charge −1 the passivant has left the defect's own atoms, and bonds to Ga18 and Si209. In HSE06's charge −2 the passivant has left the defect's own atoms, and bonds to Ga18 and Si209. With the passivant: In HSE06's charge −1 and −2 every held start rebonded, so that the defect left the site at which it was made, or spread into the glass. A level to a charge that stayed includes that rearrangement, which needn't be undone when the carrier returns. With the passivant: In r²SCAN charge 0 lies 0.28 eV lower, by its relaxation alone, once the defect has moved to a site nearby, which isn't counted here. ", "HSE06": 1.76, "HISS": 1.83, "r²SCAN": 2.24}, {"member": "H", "HSE06": 4.68, "HISS": 4.73, "r²SCAN": 4.6}], "agreement": {"margin": 0.05, "all methods": {"on_each_member's_sign": {"agree": 2, "disagree": 0}, "on_each_pair's_order": {"agree": 1, "disagree": 0}}, "HISS against HSE06": {"on_each_member's_sign": {"agree": 2, "disagree": 0}, "on_each_pair's_order": {"agree": 1, "disagree": 0}, "mean_difference": 0.06, "mean_absolute_difference_as_percent_of_the_mean_size": 1.9, "mean_absolute_difference_in_changes_between_members_as_percent_of_their_mean_size": 0.7}, "r²SCAN against HSE06": {"on_each_member's_sign": {"agree": 2, "disagree": 0}, "on_each_pair's_order": {"agree": 1, "disagree": 0}, "mean_difference": 0.2, "mean_absolute_difference_as_percent_of_the_mean_size": 8.7, "mean_absolute_difference_in_changes_between_members_as_percent_of_their_mean_size": 19.2}}}, {"quantity": "the energy that passivation takes up, in eV, with atoms exchanged with their elements and the Fermi level at mid-gap in GaN", "methods_and_checks": ["Plane-wave PAW DFT, with waves that fade out about a cutoff of 510 eV and end at 561, the one k-point (¼, ¼, ¼) and 0.01 eV of Gaussian smearing. The meta-GGA r²SCAN and the screened hybrid HSE06 each relaxed all the atoms, at a fixed lattice. The learned potential PET-MAD proposed the forms. Each defect is in its lowest held charge, and a group such as OH is whole unless a note says otherwise. A layer's band edges are calculated apart, in the same functional on a k-mesh, and lined up by the potential at its inner atoms. They are the bulk material's, and lack a thin layer's confinement, though a monolayer's are those of the lone sheet. A crystal's have r²SCAN's shift from spin–orbit coupling, which nothing else has, and a glass's lie in the tails of its bands. Against 10 measured activation energies of H₂'s reaction with dangling bonds and of the H's loss, with zero-point terms, HSE06 was 0.35 eV off on average (16% of their size). That missed our marks, but beat predicting no change between like cases. The others' mean misses were: HISS 0.36 eV (17%), r²SCAN 0.39 eV (18%). At the Si and Ge of a channel, its barriers counted from H₂ in the gas were on average 0.33 eV too low (21%), and its energies to free an H atom 0.48 eV too high (18%). Some of the measured barriers count from H₂ dissolved in the oxide, which could move that first error by 0.1 eV (6%) either way. Those are all in Si, SiGe, SiC or SiO₂, and no other material's, passivant's or step's energy was checked. r²SCAN's anharmonic X–H stretches were on average 2.6% from 12 measured ones, some of them on free surfaces. That failed our check, as it did no better between like cases than predicting no change. Against 10 measured levels of dangling bonds at Si and SiC under SiO₂, HSE06 was 0.58 eV off on average (28% of the gap). That failed our check, as it did no better between like cases than predicting no change. On Si its +1/0 levels were on average 0.31 eV too low (28%), and its 0/−1 levels 0.13 eV too high (12%). On SiC those of a C adatom over a second-layer C, which may not be the measured centre, were 2.01 eV too high (62%). On the hollow site, which was tried afterwards, its +1/0 level was 0.43 eV too low (13%), and its 0/−1 level 0.92 eV too high (28%). Against 46 measured levels of main-group defects in bulk crystals, placed in the middle of such stacks' channels, HSE06 gave a value for 43, and was 0.13 eV off on average (7% of the gap). That missed our marks, but beat predicting no change between like cases. Against 24 measured levels of transition metals placed likewise, HSE06 was 0.18 eV off on average (13% of the gap). That passed our check. Against 9 measured levels in insulators, which are less surely assigned, HSE06 gave a value for 7, and was 0.54 eV off on average (8% of the insulator's calculated gap), mostly too low. That missed our marks, but beat predicting no change between like cases. Against 36 measured valence offsets at insulators, HSE06 was 0.73 eV off on average (36% of their size), mostly too low. That missed our marks, but beat predicting no change between like cases. HSE06's isotropic hyperfine couplings were a median of 22% from 9 measured ones. That missed our marks, but beat predicting no change between like cases. For SiO₂ on the polar faces of GaN, the HSE06 barrier for holes from GaN into amorphous SiO₂, at its (0001) face, is 1.16 eV (53%) under the median of 4 laboratories' measurements, which span 1.4 eV. For SiO₂ on the polar faces of GaN, the HSE06 barrier for holes from GaN into amorphous SiO₂, at its (000-1) face, is 1.60 eV (60%) under the median of 2 laboratories' measurements, which span 1.1 eV. For SiO₂ on the polar faces of GaN, the HSE06 barrier for electrons from GaN into amorphous SiO₂, at its (0001) face, is 0.31 eV (11%) over one laboratory's measurement. For SiO₂ on the polar faces of GaN, the HSE06 barrier for electrons from GaN into amorphous SiO₂, at its (000-1) face, is 1.10 eV (52%) over one laboratory's measurement."], "members": [{"member": "F", "note": "At mid-gap HSE06 has the charge 0 when bare, and −1 with the passivant. The stack was built round an H atom at this site, so a larger passivant may have less room than one that was there as the insulator grew. In HSE06's charge −1 the passivant has left the defect's own atoms, and bonds to Ga18 and Si209. In HSE06's charge −2 the passivant has left the defect's own atoms, and bonds to Ga18 and Si209. With the passivant: In HSE06's charge −1 and −2 every held start rebonded, so that the defect left the site at which it was made, or spread into the glass. A level to a charge that stayed includes that rearrangement, which needn't be undone when the carrier returns. With the passivant: In r²SCAN charge 0 lies 0.28 eV lower, by its relaxation alone, once the defect has moved to a site nearby, which isn't counted here. ", "HSE06": -0.98, "HISS": -1.18, "r²SCAN": -1.38}, {"member": "H", "HSE06": -2.42, "HISS": -2.46, "r²SCAN": -2.27}, {"member": "O in place of the N", "HSE06": -4.38, "HISS": -4.44, "r²SCAN": -4.29}, {"member": "S in place of the N", "note": "With the passivant: In HSE06's charge +2 every held start rebonded, so that the defect left the site at which it was made, or spread into the glass. A level to a charge that stayed includes that rearrangement, which needn't be undone when the carrier returns. ", "HSE06": -0.96, "HISS": -0.97, "r²SCAN": -0.77}], "agreement": {"margin": 0.05, "all methods": {"on_each_member's_sign": {"agree": 4, "disagree": 0}, "on_each_pair's_order": {"agree": 5, "disagree": 0, "too_close_to_tell": 1}}, "HISS against HSE06": {"on_each_member's_sign": {"agree": 4, "disagree": 0}, "on_each_pair's_order": {"agree": 5, "disagree": 0, "too_close_to_tell": 1}, "mean_difference": -0.0775, "mean_absolute_difference_as_percent_of_the_mean_size": 3.5, "mean_absolute_difference_in_changes_between_members_as_percent_of_their_mean_size": 5.0}, "r²SCAN against HSE06": {"on_each_member's_sign": {"agree": 4, "disagree": 0}, "on_each_pair's_order": {"agree": 5, "disagree": 0, "too_close_to_tell": 1}, "mean_difference": 0.0075, "mean_absolute_difference_as_percent_of_the_mean_size": 9.5, "mean_absolute_difference_in_changes_between_members_as_percent_of_their_mean_size": 15.6}}}]}